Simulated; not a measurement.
{"formula": "Pt5Sn", "space_group": "C2/m", "property": "electric field gradients and quadrupole couplings", "method": {"name": "r²SCAN", "program": "dft", "known_error": "These runs use's own PAW data, which differ from the ground state's."}, "notes": ["The gradients are for atoms at rest. Vzz is the tensor's principal value of largest size. A site's number counts its element's sites in the structure's order.", "Spin–orbit coupling is left out, which can move the gradients at and beside Pt and Sn. In our tests it moved some heavy elements' by next to nothing, and Bi's in Bi₂Se₃ by over half."], "caution": "Some of these results are doubtful; see the notes after them.", "structure": {"cell": {"a": 8.761, "b": 4.045, "c": 5.648, "beta": 106.79}, "sites": [["Pt", "2a", 0, 0, 0], ["Pt", "4i", 0.3343, 0, 0.1666], ["Pt", "4i", 0.3327, 0, 0.6711], ["Sn", "2c", 0, 0, 0.5]], "relaxed_in": "r²SCAN", "starting_structure": "a calculated one from the Open Quantum Materials Database"}, "values": {"sites": {"Pt1": {"Vzz_1e21_V_per_m2": 8.33, "asymmetry": 0.39, "Vzz_axis": "along c (towards a neighbouring Sn)"}, "Pt2": {"Vzz_1e21_V_per_m2": -3.38, "asymmetry": 0.05, "Vzz_axis": "at 37° to its shortest bond (to Pt)"}, "Pt3": {"Vzz_1e21_V_per_m2": 5.58, "asymmetry": 0.97, "Vzz_axis": "at 35° to its shortest bond (to Pt)"}, "Sn": {"Vzz_1e21_V_per_m2": -3.68, "asymmetry": 0.69}}}, "ground_state": {"method": "r²SCAN", "program": "dft", "energy_above_hull_meV_per_atom": 36, "magnetic_order": "none"}, "notes_on_the_results": {"notes": ["By Löwdin's projections in the DFT code, Pt1's d orbitals hold 9.01 electrons, and dxy + dx²−y² − (dxz + dyz)/2 − dz² is −0.05, with z along the axis of Vzz; Pt2's d orbitals hold 9.04 electrons, and dxy + dx²−y² − (dxz + dyz)/2 − dz² is +0.04, with z along the axis of Vzz; Pt3's d orbitals hold 9.06 electrons, and dxy + dx²−y² − (dxz + dyz)/2 − dz² is −0.01, with z along the axis of Vzz. These counts move charge from anions to cations, so they compare only between sites with like neighbours, and to about 0.03 electron. A positive imbalance makes Vzz more positive, but uneven p orbitals, which aren't counted, often outweigh it.", "The gradient at Pt1, Pt2 and Pt3 is what is left of large parts that cancel.", "At Sn, a coarser mesh of k-points may change the gradient by up to a quarter, or by 0.04 × 10²¹ V/m² where it is small.", "We haven't compared a gradient at Pt1, Pt2 and Pt3 with measurement, so the known error doesn't cover it.", "Where the asymmetry is near 1, Vzz's sign and axis say little.", "The remaining notes are on the crystal's structure and ground state.", "Another structure of this formula, one from Alexandria in space group Cmmm, lies 8 meV per atom below the crystal."]}, "run_times": {"this_property": ["r²SCAN single point with electric field gradients (6 atoms, 4,320 k-points): 27 s on 16 vCPUs (Intel Xeon).", "r²SCAN single point with electric field gradients on a coarser k-mesh as a check (6 atoms, 1,944 k-points): 46 s on 4 vCPUs (Intel Xeon).", "r²SCAN single point (6 atoms, 972 k-points): 54 s on 4 vCPUs (Intel Xeon).", "Together these used 14 vCPU-minutes."]}}